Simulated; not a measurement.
{"conductor": "Os2Al3 (Os2Al3 type)", "space_group": "I4/mmm (139)", "shape": "a free-standing (110) film", "atoms_in_the_bare_cut's_repeat": "Al12Os8", "nominal_thickness_nm_at_r²SCAN's_lattice": 0.88, "series": ["The (110) films of Os2Al3 (Os2Al3 type)"], "about": "The ballistic conductance counts the channels that are open along the current, with the atoms at rest. It's the most that this perfect periodic structure could pass, with ideal contacts, and isn't a resistivity: a real line conducts far less once it's longer than a mean free path, and roughness can scatter its surface's states most.", "method": "Plane-wave PAW DFT in VASP, in r²SCAN, PBEsol, RPBE and PBEsol+SOC, at 450 eV, with the datasets Al and Os, about 15 Å of vacuum and no dipole correction. The structure is r²SCAN's, and in PBEsol and RPBE it's scaled evenly to that method's own bulk volume, without being relaxed again. PBEsol+SOC adds spin–orbit coupling to PBEsol's converged potential, without further self-consistency. The self-consistent run, which gives the work function, has a Gaussian smearing of 0.06 eV, and k-points that span 60 Å or more. In its fixed potential we took the bands and their slopes at 88 k-points in r²SCAN. Our own script then continued each level linearly across its cell of that mesh, found the chemical potential at 300 K, and averaged the number of open channels over the electrons' energies. The bulk's values are calculated likewise, along the same direction. The nominal thickness is that of a layer that holds the conductor's atoms at the bulk's mean volume for an atom. The excess energy is at 0 K, over as much of the bulk crystal as its atoms make. 1 fΩ m² is 10⁻¹⁵ Ω m², and one quantum is 77.5 µS.", "structure_found_by": "It's a flat cut through the crystal. It keeps r²SCAN's bulk lattice along its plane, in the shortest repeat. PBEsol relaxed all its atoms, both as cut and from a shaken start with no symmetry. The shaken one ended no lower, to within 7 meV, so r²SCAN then relaxed the other. Longer repeats and other packings weren't searched, so it needn't be the lowest form, and a real film might reconstruct or break up. r²SCAN's relaxation has 0.1 eV of smearing, and k-points that span 40 Å or more. With those it also tried a start with parallel moments and one with mixed signs. No moment of 0.1 μB stayed that lowers the cell by 3 meV, so the final runs start with no spin.", "tests": "Our sums gave free electrons' exact conductance within 1% in one, two and three dimensions, but they can miscount at a node or a small gap, usually upwards, unless the mesh there is very fine. Several metals' bulk conductances are within about 1% of those that a second code, our DFT code, gave by another method, and CoSi's and CuAl2's within 3%. A finer mesh moved most tested bulks' by at most about 1%. In seven films, of Cu, Ru, Mo, NiAl, MoP, CoSi and NbAs, a cutoff of 600 eV, 5 Å more vacuum, denser k-points or a finer mesh for the bands moved r²SCAN's conductance by at most 1.1%, its excess energy by 0.4% and its work function by 0.03 eV (0.7%). ", "lab_check": "The conductance hasn't been checked against measurements. The work functions missed our check, on 24 clean faces of ten elements, in films of 1.5 nm or more, against Derry, Kern and Worth's recommended values (as arXiv:1902.07811 quotes them). On average r²SCAN's were 0.28 eV (5.9%) off, PBEsol's 0.20 eV (4.2%) and RPBE's 0.41 eV (8.7%), mostly too low, where our mark was 5%. Their changes between faces were 38 to 43% off, against a mark of 35%, though about 89% had the right sign.", "results": {"r²SCAN": {"ballistic_conductance_along": {"[1-10]": {"in_quanta_of_2e2_over_h_per_nm_of_width": 8.2, "per_area_of_the_cross_section_per_fOhm_m2": 0.723, "the_bulk's_per_fOhm_m2": 0.558, "over_the_bulk's": 1.3, "quanta_with_the_chemical_potential_shifted_by_eV": {"-0.2": 7.19, "-0.1": 8.46, "+0.1": 5.94, "+0.2": 4.93}}, "[1-1-1]": {"in_quanta_of_2e2_over_h_per_nm_of_width": 5.93, "per_area_of_the_cross_section_per_fOhm_m2": 0.523, "the_bulk's_per_fOhm_m2": 0.3, "over_the_bulk's": 1.74, "quanta_with_the_chemical_potential_shifted_by_eV": {"-0.2": 5.85, "-0.1": 6.41, "+0.1": 4.93, "+0.2": 4.16}}}, "density_of_states_at_the_chemical_potential_per_eV_and_atom_of_the_conductor": 0.758, "the_bulk's_density_of_states": 0.296, "work_function_eV": 4.81, "excess_energy_eV_per_atom": 0.454, "excess_energy_per_nominal_surface_J_m2": 2.34}, "PBEsol": {"lengths_scaled_by": 0.9995, "ballistic_conductance_along": {"[1-10]": {"in_quanta_of_2e2_over_h_per_nm_of_width": 8.26, "per_area_of_the_cross_section_per_fOhm_m2": 0.729, "the_bulk's_per_fOhm_m2": 0.579, "over_the_bulk's": 1.26, "quanta_with_the_chemical_potential_shifted_by_eV": {"-0.2": 7.09, "-0.1": 8.66, "+0.1": 5.95, "+0.2": 4.95}}, "[1-1-1]": {"in_quanta_of_2e2_over_h_per_nm_of_width": 6.36, "per_area_of_the_cross_section_per_fOhm_m2": 0.561, "the_bulk's_per_fOhm_m2": 0.31, "over_the_bulk's": 1.81, "quanta_with_the_chemical_potential_shifted_by_eV": {"-0.2": 6.19, "-0.1": 6.63, "+0.1": 5.17, "+0.2": 4.19}}}, "density_of_states_at_the_chemical_potential_per_eV_and_atom_of_the_conductor": 0.855, "the_bulk's_density_of_states": 0.339, "work_function_eV": 4.87, "excess_energy_eV_per_atom": 0.457, "excess_energy_per_nominal_surface_J_m2": 2.36}, "RPBE": {"lengths_scaled_by": 1.0121, "ballistic_conductance_along": {"[1-10]": {"in_quanta_of_2e2_over_h_per_nm_of_width": 8.01, "per_area_of_the_cross_section_per_fOhm_m2": 0.698, "the_bulk's_per_fOhm_m2": 0.557, "over_the_bulk's": 1.25, "quanta_with_the_chemical_potential_shifted_by_eV": {"-0.2": 7.06, "-0.1": 8.44, "+0.1": 5.67, "+0.2": 4.81}}, "[1-1-1]": {"in_quanta_of_2e2_over_h_per_nm_of_width": 6.09, "per_area_of_the_cross_section_per_fOhm_m2": 0.53, "the_bulk's_per_fOhm_m2": 0.299, "over_the_bulk's": 1.77, "quanta_with_the_chemical_potential_shifted_by_eV": {"-0.2": 6.13, "-0.1": 6.36, "+0.1": 5.06, "+0.2": 4.17}}}, "density_of_states_at_the_chemical_potential_per_eV_and_atom_of_the_conductor": 0.855, "the_bulk's_density_of_states": 0.349, "work_function_eV": 4.65, "excess_energy_eV_per_atom": 0.389, "excess_energy_per_nominal_surface_J_m2": 1.95}, "PBEsol+SOC": {"lengths_scaled_by": 0.9995, "ballistic_conductance_along": {"[1-10]": {"in_quanta_of_2e2_over_h_per_nm_of_width": 6.26, "per_area_of_the_cross_section_per_fOhm_m2": 0.552, "the_bulk's_per_fOhm_m2": 0.554, "over_the_bulk's": 0.996, "quanta_with_the_chemical_potential_shifted_by_eV": {"-0.2": 6.31, "-0.1": 6.91, "+0.1": 4.82, "+0.2": 4.25}}, "[1-1-1]": {"in_quanta_of_2e2_over_h_per_nm_of_width": 4.37, "per_area_of_the_cross_section_per_fOhm_m2": 0.386, "the_bulk's_per_fOhm_m2": 0.288, "over_the_bulk's": 1.34, "quanta_with_the_chemical_potential_shifted_by_eV": {"-0.2": 4.7, "-0.1": 5.07, "+0.1": 3.47, "+0.2": 2.94}}}, "density_of_states_at_the_chemical_potential_per_eV_and_atom_of_the_conductor": 0.879, "the_bulk's_density_of_states": 0.395}}, "agreement_on_the_conductance_per_area": {"[1-10]": {"range_across_methods_as_percent_of_their_mean": 26, "it_is": "within 3% of the bulk's in at least one method"}, "[1-1-1]": {"range_across_methods_as_percent_of_their_mean": 35, "it_is": "above the bulk's in every method"}}, "inside_the_film": {"about": "In r²SCAN. The shares of the conductance along [1-10] weigh each state by its projections on the atoms' spheres, which favour d orbitals.", "layers": 4, "spacings_of_the_top_layers_in_the_bulk_and_here_A": [[2.196, 2.205], [2.196, 2.177], [2.196, 2.205]], "percent_of_the_conductance_by_layer_from_the_top": [["Al3Os2", 34.0], ["Al3Os2", 16.0], ["Al3Os2", 16.0], ["Al3Os2", 34.0]]}, "structure_in_r²SCAN": {"repeat_A": [[4.3928, 0.0, 0.0], [2.1964, 7.0801, 0.0]], "currents'_directions": {"[1-10]": [1.0, 0.0, 0.0], "[1-1-1]": [0.296, 0.955, 0.0]}, "atoms_A": [["Os", 4.393, 1.433, 7.585], ["Os", 2.196, 5.647, 7.585], ["Al", 4.393, 4.278, 7.382], ["Al", 2.196, 2.802, 7.382], ["Al", 2.196, 0.0, 7.596], ["Os", 2.196, 1.558, 9.726], ["Os", 4.393, 5.522, 9.726], ["Al", 2.196, 4.279, 9.674], ["Al", 4.393, 2.801, 9.674], ["Al", 0.0, 0.0, 9.758], ["Os", 4.393, 1.558, 11.874], ["Os", 2.196, 5.522, 11.874], ["Al", 4.393, 4.279, 11.926], ["Al", 2.196, 2.801, 11.926], ["Al", 2.196, 0.0, 11.842], ["Os", 2.196, 1.433, 14.015], ["Os", 4.393, 5.647, 14.015], ["Al", 2.196, 4.278, 14.218], ["Al", 4.393, 2.802, 14.218], ["Al", 0.0, 0.0, 14.004]]}, "run_times": ["r²SCAN relaxation of a bulk crystal, in VASP, 2 runs (5 atoms): 570 to 587 s each on 16 vCPUs (AMD EPYC, Intel Xeon).", "r²SCAN bands of a bulk crystal, in VASP (5 atoms): 2,963 s on 32 vCPUs (AMD EPYC).", "PBEsol relaxation of a bulk crystal, in VASP, 2 runs (5 atoms): 87 to 147 s each on 16 vCPUs (AMD EPYC).", "PBEsol bands of a bulk crystal, in VASP (5 atoms): 611 s on 32 vCPUs (AMD EPYC).", "RPBE relaxation of a bulk crystal, in VASP, 2 runs (5 atoms): 107 to 230 s each on 16 vCPUs (AMD EPYC).", "RPBE bands of a bulk crystal, in VASP (5 atoms): 566 s on 32 vCPUs (AMD EPYC).", "PBEsol bands with spin–orbit coupling of a bulk crystal, in VASP (5 atoms): 3,142 s on 32 vCPUs (Intel Xeon).", "PBEsol relaxation of a film, in VASP, 2 runs (20 atoms): 235 to 339 s each on 32 vCPUs (AMD EPYC).", "r²SCAN relaxation of a film, in VASP (20 atoms): 678 s on 32 vCPUs (AMD EPYC).", "r²SCAN single point of a film, in VASP, 2 runs (20 atoms): 603 to 714 s each on 32 vCPUs (AMD EPYC, Intel Xeon).", "r²SCAN bands of a film, in VASP (20 atoms): 1,090 s on 32 vCPUs (Intel Xeon).", "r²SCAN single point of a bulk crystal, in VASP (5 atoms): 930 s on 16 vCPUs (Intel Xeon).", "PBEsol bands of a film, in VASP (20 atoms): 451 s on 32 vCPUs (Intel Xeon).", "PBEsol single point of a bulk crystal, in VASP (5 atoms): 348 s on 16 vCPUs (Intel Xeon).", "RPBE bands of a film, in VASP (20 atoms): 514 s on 32 vCPUs (Intel Xeon).", "RPBE single point of a bulk crystal, in VASP (5 atoms): 496 s on 16 vCPUs (AMD EPYC).", "PBEsol bands with spin–orbit coupling of a film, in VASP (20 atoms): 2,275 s on 32 vCPUs (AMD EPYC)."]}